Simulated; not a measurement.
{"material": "amorphous In₇₃Sn₂₇ oxide", "family": "amorphous oxide semiconductors", "design": {"base": "In", "second": "Sn", "second_percent": 27, "third": null, "third_percent": 0, "fourth": null, "fourth_percent": 0}, "nominal_atomic_percent": {"In": 27.7, "O": 62.05, "Sn": 10.25}, "method": "One cell of this glass, which learned potentials quenched from the melt and DFT then relaxed. One cell's values scatter about the glass's. Springs kept the hot anions from pairing. So fast a quench leaves more disorder than a real glass has, and the composition may really crystallise or unmix. VASP then calculated the cells in r²SCAN+rVV10 at one k-point, without spin. A cell counts as relaxed if no force is over 0.15 eV/Å. A learned potential proposes how the ions follow a strain or a field, and directions in which it slides are pinned. That can leave one cell's modulus a fifth too high. The moduli are Voigt's averages, an upper bound. Neighbours are counted within 1.32 times the cation's usual distance to its three nearest anions, and their means are over the cations. The mean bond length averages each kind of bond's median. The formation energy is from the elements' crystals and molecules, whose runs had their own cutoff and k-meshes, with no correction. The electrons' responses are plain r²SCAN's. The spectrum is of independent electrons on a finer mesh, with the empty bands raised by HSE06's shift. Tauc's line is fitted where α is 30,000 to 200,000 per cm, and no gap is given where it ends well below the cells' lowest transitions. The index is at 633 nm, from ε∞ in a finite field, with that spectrum's dispersion.", "check_against_measurements": {"summary": "Against measurements on dense films and bulk glasses of oxides and oxynitrides, this method's mean error, and its root-mean-square error in a change, were: density 1% low and 5% (45 cases); Young's modulus 18% low and 21% (29 cases); index 1% high and 3% (34 cases); dielectric constant κ 3% low and 37% (76 cases); Tauc gap 13% low and 23% (31 cases, and 1 with no value). Over amorphous materials of all sorts, they were 1% high and 2% for 50 bond lengths, and 1% high and 13% for 53 coordination numbers. No formation energy or thermal conductivity was compared.", "properties": {"density": {"bar": "met", "least_change_taken_as_resolved": "12%"}, "Young's modulus": {"bar": "missed, with an error in a change of 21% (23% among films), against a bar of 11% and 64% for predicting no change", "least_change_taken_as_resolved": "26%"}, "refractive index": {"bar": "missed, with an error in a change of 4.1% among films, against a bar of 3.5% and 19% for predicting no change", "least_change_taken_as_resolved": "7%"}, "dielectric constant κ": {"bar": "missed, with an error in a change of 37% (45% among films), against a bar of 15% and 90% for predicting no change", "least_change_taken_as_resolved": "57%"}, "mean bond length": {"bar": "missed, with an error in a change of 2.7% among films, against a bar of 2% and 22% for predicting no change", "least_change_taken_as_resolved": "4%"}, "mean coordination number": {"bar": "missed, with an error in a change of 13% (15% among films), against a bar of 10% and 69% for predicting no change", "least_change_taken_as_resolved": "17%"}}}, "atoms_in_the_cell": {"In": 28, "O": 64, "Sn": 11}, "density_g_per_cm3": 6.739, "youngs_modulus_gpa": 116.999, "mean_coordination": 5.692, "mean_bond_length_angstrom": 2.134, "formation_energy_ev_per_atom": -1.779, "bulk_modulus_gpa": 125.015, "shear_modulus_gpa": 43.526, "failures": [], "structure_from_the_learned_potential": {"cubic_cell_side_angstrom": 11.105, "positions_angstrom": {"In": [[5.759, 6.429, 6.047], [9.167, 7.404, 7.516], [2.75, 0.898, 7.181], [0.891, 6.185, 9.928], [8.209, 4.141, 6.409], [0.944, 10.931, 0.564], [3.243, 5.178, 1.585], [9.62, 4.918, 1.313], [10.443, 0.233, 6.374], [8.359, 6.961, 4.063], [10.075, 10.486, 3.099], [4.285, 1.62, 1.502], [0.106, 5.236, 4.54], [8.779, 2.186, 3.658], [7.573, 9.793, 5.602], [5.44, 1.062, 4.961], [9.707, 8.574, 10.778], [4.621, 11.045, 9.908], [10.269, 0.767, 9.357], [4.406, 9.137, 3.706], [3.427, 8.907, 0.774], [7.377, 1.914, 0.741], [7.241, 4.637, 9.517], [1.685, 3.23, 10.341], [2.22, 0.238, 3.887], [3.919, 8.898, 6.8], [3.187, 3.94, 4.77], [0.633, 7.419, 2.167]], "O": [[9.988, 10.636, 10.898], [2.532, 7.291, 9.17], [4.912, 7.25, 7.877], [1.97, 2.321, 4.112], [7.845, 8.611, 0.777], [4.756, 8.932, 10.188], [4.527, 4.793, 6.273], [3.276, 0.128, 0.374], [6.741, 3.19, 7.498], [10.908, 7.753, 8.93], [0.287, 4.34, 8.999], [2.676, 2.961, 1.188], [6.941, 6.183, 2.602], [0.589, 0.843, 2.347], [0.86, 1.652, 6.693], [4.422, 7.72, 5.119], [6.384, 6.923, 9.866], [4.992, 1.567, 8.612], [7.497, 7.647, 5.879], [2.636, 5.086, 10.534], [7.72, 2.5, 9.906], [10.885, 9.229, 1.71], [1.777, 8.469, 6.826], [2.477, 7.131, 1.346], [7.982, 5.485, 0.148], [0.922, 1.36, 10.202], [0.088, 3.678, 0.761], [9.972, 6.177, 2.984], [5.953, 9.491, 7.134], [3.158, 10.324, 8.371], [5.127, 4.571, 9.235], [5.714, 3.132, 1.338], [8.412, 9.073, 3.522], [8.17, 5.577, 7.911], [1.133, 7.263, 4.159], [2.609, 2.957, 8.25], [6.773, 2.586, 4.194], [4.045, 2.24, 6.072], [2.711, 9.638, 2.677], [6.007, 0.301, 0.934], [3.507, 10.651, 5.564], [8.396, 8.601, 9.002], [8.185, 3.472, 2.056], [10.666, 6.695, 0.373], [6.963, 0.626, 6.31], [7.259, 5.159, 4.862], [10.43, 3.434, 3.491], [9.113, 1.26, 7.793], [4.474, 4.655, 3.295], [10.172, 3.847, 6.124], [6.709, 10.786, 9.428], [4.804, 6.154, 0.538], [0.307, 10.566, 8.126], [0.513, 10.275, 4.713], [9.664, 9.297, 6.31], [5.447, 8.64, 1.881], [8.405, 0.526, 2.128], [10.166, 6.758, 5.758], [1.638, 4.761, 5.937], [9.246, 0.504, 4.707], [1.686, 4.789, 3.039], [4.174, 0.897, 3.355], [1.584, 9.228, 10.723], [6.171, 10.302, 4.006]], "Sn": [[7.086, 1.274, 8.227], [1.456, 9.054, 8.741], [6.411, 8.746, 8.925], [6.409, 4.216, 3.001], [4.267, 6.369, 9.656], [0.977, 2.924, 2.451], [0.755, 3.574, 7.229], [4.609, 3.387, 7.7], [0.309, 8.401, 5.51], [6.624, 6.978, 0.796], [7.038, 10.017, 2.096]]}}, "structure_relaxed_by_dft": {"cubic_cell_side_angstrom": 11.096, "positions_angstrom": {"In": [[5.763, 6.421, 6.05], [9.16, 7.395, 7.516], [2.746, 0.886, 7.175], [0.893, 6.19, 9.927], [8.203, 4.124, 6.397], [0.938, 10.941, 0.57], [3.248, 5.174, 1.578], [9.612, 4.928, 1.291], [10.433, 0.229, 6.368], [8.362, 6.951, 4.056], [10.058, 10.472, 3.102], [4.284, 1.621, 1.5], [0.107, 5.23, 4.551], [8.773, 2.179, 3.653], [7.558, 9.778, 5.602], [5.435, 1.062, 4.948], [9.714, 8.59, 10.782], [4.615, 11.043, 9.909], [10.241, 0.804, 9.359], [4.392, 9.145, 3.705], [3.406, 8.902, 0.77], [7.387, 1.905, 0.734], [7.237, 4.631, 9.504], [1.685, 3.227, 10.342], [2.206, 0.236, 3.886], [3.907, 8.864, 6.803], [3.198, 3.945, 4.765], [0.638, 7.416, 2.169]], "O": [[9.96, 10.662, 10.901], [2.529, 7.312, 9.186], [4.862, 7.206, 7.85], [1.999, 2.323, 4.1], [7.833, 8.621, 0.759], [4.763, 8.941, 10.195], [4.544, 4.776, 6.253], [3.257, 0.134, 0.376], [6.73, 3.182, 7.484], [10.896, 7.744, 8.918], [0.283, 4.337, 9.001], [2.677, 2.963, 1.195], [6.952, 6.181, 2.582], [0.574, 0.851, 2.358], [0.863, 1.648, 6.674], [4.436, 7.708, 5.101], [6.373, 6.932, 9.841], [4.999, 1.572, 8.622], [7.494, 7.634, 5.87], [2.638, 5.078, 10.509], [7.744, 2.499, 9.894], [10.862, 9.219, 1.708], [1.765, 8.463, 6.826], [2.469, 7.115, 1.324], [7.972, 5.494, 0.135], [0.919, 1.366, 10.188], [0.078, 3.658, 0.766], [9.97, 6.16, 2.981], [5.951, 9.453, 7.148], [3.153, 10.316, 8.374], [5.124, 4.563, 9.22], [5.723, 3.128, 1.324], [8.405, 9.056, 3.513], [8.139, 5.574, 7.885], [1.141, 7.261, 4.161], [2.613, 2.957, 8.247], [6.76, 2.574, 4.173], [4.042, 2.222, 6.07], [2.68, 9.615, 2.675], [5.999, 0.299, 0.928], [3.495, 10.621, 5.558], [8.408, 8.596, 9.009], [8.197, 3.471, 2.045], [10.658, 6.691, 0.375], [6.941, 0.613, 6.313], [7.277, 5.14, 4.836], [10.428, 3.417, 3.522], [9.106, 1.283, 7.768], [4.483, 4.648, 3.279], [10.175, 3.857, 6.146], [6.721, 10.793, 9.434], [4.806, 6.141, 0.523], [0.286, 10.572, 8.138], [0.51, 10.266, 4.712], [9.65, 9.286, 6.306], [5.441, 8.627, 1.879], [8.394, 0.522, 2.128], [10.162, 6.742, 5.762], [1.651, 4.754, 5.944], [9.225, 0.499, 4.71], [1.682, 4.797, 3.036], [4.17, 0.856, 3.339], [1.551, 9.227, 10.724], [6.172, 10.294, 4.001]], "Sn": [[7.086, 1.275, 8.218], [1.442, 9.057, 8.74], [6.43, 8.767, 8.949], [6.42, 4.216, 2.986], [4.259, 6.363, 9.636], [0.975, 2.927, 2.461], [0.763, 3.567, 7.235], [4.61, 3.377, 7.688], [0.303, 8.391, 5.508], [6.614, 6.986, 0.785], [7.027, 10.007, 2.091]]}}, "run_times": ["melt and quench on the learned potential PET-MAD-S 1.6 (with VASP's single points, to correct its pressure), 6 runs (100 to 103 atoms): 3,526 to 7,731 s each on 16 vCPUs (AMD EPYC).", "r²SCAN+rVV10 relaxation in VASP, 6 runs (100 to 103 atoms): 581 to 4,504 s each on 16 vCPUs (AMD EPYC).", "r²SCAN response to a field in VASP, 4 runs (100 to 103 atoms): 1,602 to 3,350 s each on 16 vCPUs (AMD EPYC, Intel Xeon).", "r²SCAN+rVV10 force constants in VASP, 4 runs (100 to 103 atoms): 811 to 1,356 s each on 16 vCPUs (AMD EPYC).", "r²SCAN+rVV10 elastic constants in VASP, 6 runs (100 to 103 atoms): 1,635 to 2,356 s each on 16 vCPUs (AMD EPYC, Intel Xeon).", "HSE06 levels in VASP, 4 runs (100 to 103 atoms): 238 to 428 s each on 16 vCPUs (AMD EPYC).", "r²SCAN optical spectrum in VASP, 4 runs (100 to 103 atoms): 1,255 to 2,513 s each on 16 vCPUs (AMD EPYC, Intel Xeon)."]}